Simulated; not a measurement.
{"formula": "V3O4F2", "space_group": "Pc", "property": "electric field gradients and quadrupole couplings", "method": {"name": "r²SCAN+U (U = 1 eV on V)", "program": "dft", "known_error": "In our tests on 74 crystals, none a known magnet or with a U, 83 quadrupole couplings lay typically 10% from the measured ones, but small ones can be far off, and in four salts with nearly degenerate d orbitals Fe's Mössbauer splittings were mostly 1.6 to 3 times too large."}, "notes": ["The gradients are for atoms at rest. Vzz is the tensor's principal value of largest size. A coupling is the size of eQVzz/h, for the isotope's tabulated quadrupole moment Q (Stone, IAEA, INDC(NDS)-0833, 2021). A site's number counts its element's sites in the structure's order.", "The gradients are those of the magnetic state, whose order, uneven filling of the orbitals or slight distortion can give a site a gradient or an asymmetry that the structure's symmetry forbids. Where it makes a site's atoms differ, the largest is given. An NQR line leaves out the hyperfine field of that order, which would split it.", "The remaining notes are on the crystal's structure and ground state.", "In our tests on oxides, the gap in r²SCAN with a U missed measured ones by 0.5 eV on average, and was about as often too wide as too narrow.", "r²SCAN+U can choose the wrong magnetic order, or give one to a crystal that really has none."], "caution": "The crystal's structure or ground state is in some doubt; see the notes after the results.", "structure": {"cell": {"a": 4.561, "b": 4.582, "c": 10.239, "beta": 116.73}, "sites": [["V", "2a", 0, 0.2237, 0], ["V", "2a", 0.2332, 0.2706, 0.3145], ["V", "2a", 0.6183, 0.2533, 0.6597], ["O", "2a", 0.2418, 0.0589, 0.4894], ["O", "2a", 0.2997, 0.448, 0.1511], ["O", "2a", 0.9097, 0.0648, 0.1555], ["O", "2a", 0.9726, 0.4316, 0.8285], ["F", "2a", 0.5792, 0.0426, 0.8296], ["F", "2a", 0.6408, 0.4563, 0.484]], "relaxed_in": "r²SCAN+U (U = 1 eV on V)", "starting_structure": "a calculated one from the Materials Project"}, "values": {"sites": {"V1": {"Vzz_1e21_V_per_m2": 8.57, "asymmetry": 0.75, "Vzz_axis": "at 14° to its shortest bond (to O)", "isotope": "51V", "quadrupole_coupling_size_MHz": 10.8, "highest_NQR_line_MHz": 2.17}, "V2": {"Vzz_1e21_V_per_m2": -9.99, "asymmetry": 0.21, "Vzz_axis": "towards a neighbouring O", "isotope": "51V", "quadrupole_coupling_size_MHz": 12.6, "highest_NQR_line_MHz": 2.68}, "V3": {"Vzz_1e21_V_per_m2": 4.01, "asymmetry": 0.74, "Vzz_axis": "at 42° to its shortest bond (to O)", "isotope": "51V", "quadrupole_coupling_size_MHz": 5.04, "highest_NQR_line_MHz": 1.02}, "O1": {"Vzz_1e21_V_per_m2": -1.79, "asymmetry": 0.58, "isotope": "17O", "quadrupole_coupling_size_MHz": 1.11, "highest_NQR_line_MHz": 0.315}, "O2": {"Vzz_1e21_V_per_m2": 2.2, "asymmetry": 0.54, "isotope": "17O", "quadrupole_coupling_size_MHz": 1.36, "highest_NQR_line_MHz": 0.388}, "O3": {"Vzz_1e21_V_per_m2": -1.73, "asymmetry": 0.72, "isotope": "17O", "quadrupole_coupling_size_MHz": 1.07, "highest_NQR_line_MHz": 0.296}, "O4": {"Vzz_1e21_V_per_m2": -2.21, "asymmetry": 0.47, "isotope": "17O", "quadrupole_coupling_size_MHz": 1.37, "highest_NQR_line_MHz": 0.394}, "F1": {"Vzz_1e21_V_per_m2": -7.32, "asymmetry": 0.43}, "F2": {"Vzz_1e21_V_per_m2": -7.4, "asymmetry": 0.35}}}, "ground_state": {"method": "r²SCAN+U", "program": "dft", "energy_above_hull_meV_per_atom": 7, "magnetic_order": "ferromagnetic"}, "notes_on_the_results": {"notes": ["By Löwdin's projections, V1's d orbitals hold 3.17 electrons, and dxy + dx²−y² − (dxz + dyz)/2 − dz² is +0.50, with z along the axis of Vzz; V2's d orbitals hold 3.23 electrons, and dxy + dx²−y² − (dxz + dyz)/2 − dz² is −0.60, with z along the axis of Vzz; V3's d orbitals hold 3.21 electrons, and dxy + dx²−y² − (dxz + dyz)/2 − dz² is +0.10, with z along the axis of Vzz. These counts move charge from anions to cations, so they compare only between sites with like neighbours, and to about 0.03 electron. A positive imbalance makes Vzz more positive, but uneven p orbitals, which aren't counted, often outweigh it.", "The remaining notes are on the crystal's structure and ground state.", "The crystal's structure is within 0.1 Å of space group P2_1/c.", "Another structure of this formula, one from the Materials Project in space group Pmn2_1, lies 5 meV per atom below the crystal.", "The gap depends on the magnetic order: on the k-points of the final runs in r²SCAN+U, an order with opposed spins at +10.7 meV per V has a gap about 0.4 eV wider than the given order's.", "The electrons with a U may settle in several states, and this is the lowest that a search found in this cell."]}, "run_times": {"this_property": ["r²SCAN+U single point with electric field gradients (18 atoms, 192 k-points, spin-polarised): 63 s on 16 vCPUs (AMD EPYC).", "r²SCAN+U single point (18 atoms, 192 k-points, spin-polarised): 75 s on 16 vCPUs (AMD EPYC).", "Together these used 37 vCPU-minutes."]}}